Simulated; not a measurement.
{"material": "amorphous Hf₀.₈Er₀.₂O₁.₉ on GaN", "family": "amorphous insulators on GaN and silicon carbide", "design": {"channel": "GaN", "host": "Hf", "guest": "Er", "share": 0.2, "nitrogen": 0}, "what": "one periodic stack of amorphous Hf₀.₈Er₀.₂O₁.₉ and GaN(0001), with two interfaces", "formula": "Er8Ga120Hf32H18N120O85", "method": "Quenched from the melt with the learned potential PET-MAD, and partly relaxed in r²SCAN (our DFT code) with the channel's inner planes held. The barriers use this stack's line-up, HSE06 edges for the channel, and dielectric-dependent PBE0 edges for the vibrating glass. The channel is two mirrored halves, whose backs are capped with hydrogen and face each other across a gap.", "check_against_measurements": {"summary": "Barriers for holes were compared with 18 photoemission values from three groups, mostly of simple oxides on GaN. A change of insulator within one group's values was 0.63 eV off, against 1.03 eV for predicting no change, but among the metal oxides alone it was hardly better than predicting no change. Barriers for electrons failed the same check (1.6 eV off, no better than no change), and oxynitrides, the interface's own dipole and the other properties are unchecked.", "properties": {"barrier for holes": {"bar": "missed, with an error in a change of 0.63 eV, where 0.5 was allowed and predicting no change gives 1.03", "least_change_taken_as_resolved": "0.65 eV"}}, "failed": {"barrier for electrons": "an error in a change of 1.63 eV, against a bar of 0.50 and 1.60 for predicting no change"}}, "known_limit": "Against 12 measured cases on GaN and SiC, ten of this method's conduction edges were within about 0.8 eV, as often high as low. MgO's was about 3 eV too low, and that of an oxide of Al and Ti 1.5 eV too high. So a change in the barrier for electrons between insulators was no better than predicting none. Where our DFT code holds a lanthanide's 4f shell in the core, it uses pslibrary's PAW files with an added f projector. That projector was set by agreement with VASP, so a repeat in VASP isn't wholly independent.", "caveats": ["The learned potential treated Er as Y. DFT has Er with its 4f shell in the core, so the edges leave out any 4f levels.", "By our own rule, a cell is partly crystallised if its cations' strongest Bragg peak is over half a perfect crystal's. Glassy ones have 0.15 to 0.4 of it, and some lie between.", "The hybrid's gaps of these glasses can miss those of real films by about 2 eV either way. Silica's is 9.9 eV against a measured 8.9 (Afanas'ev and Stesmans, 2000), and MgO's barriers on GaN are 2.3 eV for holes and 0.1 for electrons, against a measured 1.2 and 2.8 (Supardan and colleagues, 2019)."], "against_photoemission": "This very pair wasn't compared. In the check's HfO₂ on GaN, the barrier for holes is 0.31 eV above the median of 2 series of measurements (whose values span 1.3 eV). This design may miss by another amount.", "quench_ps": 13.8, "partly_crystallised": false, "strongest_bragg_peak_of_the_cations": 0.308, "barriers_ev": {"electrons": 1.744, "holes": 1.339}, "r2scan_gap_at_one_k_point_ev": 2.252, "largest_force_left_ev_angstrom": 0.098, "structure_from_learned_potential": {"lattice_angstrom": [[9.567, 5.524, 0.0], [-9.567, 5.524, 0.0], [0.0, 0.0, 47.037]], "sites_fractional": [["Ga", 0.9907, 0.5014, 0.5962], ["Ga", 0.1581, 0.8325, 0.5978], ["Ga", 0.996, 0.0014, 0.595], ["Ga", 0.1521, 0.3301, 0.5929], ["Ga", 0.3246, 0.6653, 0.5971], ["Ga", 0.3269, 0.1709, 0.5955], ["Ga", 0.4974, 0.5045, 0.5953], ["Ga", 0.6588, 0.8362, 0.5971], ["Ga", 0.4909, 0.0022, 0.5988], ["Ga", 0.6589, 0.3338, 0.5971], ["Ga", 0.8257, 0.6673, 0.5969], ["Ga", 0.8201, 0.1609, 0.5958], ["N", 0.1583, 0.6663, 0.583], ["N", 0.3236, 0.9997, 0.5838], ["N", 0.1608, 0.1677, 0.5814], ["N", 0.3253, 0.4988, 0.5828], ["N", 0.4907, 0.8351, 0.5839], ["N", 0.4963, 0.337, 0.5823], ["N", 0.6629, 0.6719, 0.5827], ["N", 0.827, 0.9994, 0.5827], ["N", 0.6572, 0.1665, 0.5831], ["N", 0.8251, 0.5006, 0.5833], ["N", 0.9932, 0.8309, 0.5826], ["N", 0.985, 0.3324, 0.5822], ["Ga", 0.1657, 0.6668, 0.5416], ["Ga", 0.3321, 0.9993, 0.5419], ["Ga", 0.1663, 0.1663, 0.5405], ["Ga", 0.3329, 0.5005, 0.5412], ["Ga", 0.4987, 0.8339, 0.542], ["Ga", 0.5001, 0.3339, 0.5411], ["Ga", 0.6669, 0.6679, 0.5413], ["Ga", 0.8324, 0.9997, 0.5412], ["Ga", 0.665, 0.1665, 0.5416], ["Ga", 0.8322, 0.5001, 0.5416], ["Ga", 0.9995, 0.8325, 0.5414], ["Ga", 0.9972, 0.3333, 0.5408], ["N", 0.0, 0.5, 0.5277], ["N", 0.1667, 0.8333, 0.5277], ["N", 0.0, 0.0, 0.5277], ["N", 0.1667, 0.3333, 0.5277], ["N", 0.3333, 0.6667, 0.5277], ["N", 0.3333, 0.1667, 0.5277], ["N", 0.5, 0.5, 0.5277], ["N", 0.6667, 0.8333, 0.5277], ["N", 0.5, 0.0, 0.5277], ["N", 0.6667, 0.3333, 0.5277], ["N", 0.8333, 0.6667, 0.5277], ["N", 0.8333, 0.1667, 0.5277], ["Ga", 0.0, 0.5, 0.4861], ["Ga", 0.1667, 0.8333, 0.4861], ["Ga", 0.0, 0.0, 0.4861], ["Ga", 0.1667, 0.3333, 0.4861], ["Ga", 0.3333, 0.6667, 0.4861], ["Ga", 0.3333, 0.1667, 0.4861], ["Ga", 0.5, 0.5, 0.4861], ["Ga", 0.6667, 0.8333, 0.4861], ["Ga", 0.5, 0.0, 0.4861], ["Ga", 0.6667, 0.3333, 0.4861], ["Ga", 0.8333, 0.6667, 0.4861], ["Ga", 0.8333, 0.1667, 0.4861], ["N", 0.1667, 0.6667, 0.4725], ["N", 0.3333, 1.0, 0.4725], ["N", 0.1667, 0.1667, 0.4725], ["N", 0.3333, 0.5, 0.4725], ["N", 0.5, 0.8333, 0.4725], ["N", 0.5, 0.3333, 0.4725], ["N", 0.6667, 0.6667, 0.4725], ["N", 0.8333, 1.0, 0.4725], ["N", 0.6667, 0.1667, 0.4725], ["N", 0.8333, 0.5, 0.4725], ["N", 0.0, 0.8333, 0.4725], ["N", 1.0, 0.3333, 0.4725], ["Ga", 0.1667, 0.6667, 0.4309], ["Ga", 0.3333, 1.0, 0.4309], ["Ga", 0.1667, 0.1667, 0.4309], ["Ga", 0.3333, 0.5, 0.4309], ["Ga", 0.5, 0.8333, 0.4309], ["Ga", 0.5, 0.3333, 0.4309], ["Ga", 0.6667, 0.6667, 0.4309], ["Ga", 0.8333, 1.0, 0.4309], ["Ga", 0.6667, 0.1667, 0.4309], ["Ga", 0.8333, 0.5, 0.4309], ["Ga", 0.0, 0.8333, 0.4309], ["Ga", 1.0, 0.3333, 0.4309], ["N", 0.0, 0.5, 0.4172], ["N", 0.1667, 0.8333, 0.4172], ["N", 0.0, 0.0, 0.4172], ["N", 0.1667, 0.3333, 0.4172], ["N", 0.3333, 0.6667, 0.4172], ["N", 0.3333, 0.1667, 0.4172], ["N", 0.5, 0.5, 0.4172], ["N", 0.6667, 0.8333, 0.4172], ["N", 0.5, 0.0, 0.4172], ["N", 0.6667, 0.3333, 0.4172], ["N", 0.8333, 0.6667, 0.4172], ["N", 0.8333, 0.1667, 0.4172], ["Ga", 0.0, 0.5, 0.3756], ["Ga", 0.1667, 0.8333, 0.3756], ["Ga", 0.0, 0.0, 0.3756], ["Ga", 0.1667, 0.3333, 0.3756], ["Ga", 0.3333, 0.6667, 0.3756], ["Ga", 0.3333, 0.1667, 0.3756], ["Ga", 0.5, 0.5, 0.3756], ["Ga", 0.6667, 0.8333, 0.3756], ["Ga", 0.5, 0.0, 0.3756], ["Ga", 0.6667, 0.3333, 0.3756], ["Ga", 0.8333, 0.6667, 0.3756], ["Ga", 0.8333, 0.1667, 0.3756], ["N", 0.1667, 0.6667, 0.362], ["N", 0.3333, 1.0, 0.362], ["N", 0.1667, 0.1667, 0.362], ["N", 0.3333, 0.5, 0.362], ["N", 0.5, 0.8333, 0.362], ["N", 0.5, 0.3333, 0.362], ["N", 0.6667, 0.6667, 0.362], ["N", 0.8333, 1.0, 0.362], ["N", 0.6667, 0.1667, 0.362], ["N", 0.8333, 0.5, 0.362], ["N", 0.0, 0.8333, 0.362], ["N", 1.0, 0.3333, 0.362], ["H", 0.3333, 1.0, 0.3403], ["H", 0.1667, 0.1667, 0.3403], ["H", 0.3333, 0.5, 0.3403], ["H", 0.5, 0.8333, 0.3403], ["H", 0.6667, 0.6667, 0.3403], ["H", 0.6667, 0.1667, 0.3403], ["H", 0.8333, 0.5, 0.3403], ["H", 0.0, 0.8333, 0.3403], ["H", 1.0, 0.3333, 0.3403], ["Ga", 0.0033, 0.5011, 0.0003], ["Ga", 0.1705, 0.8332, 0.0019], ["Ga", 0.0034, 0.0025, 0.9973], ["Ga", 0.1682, 0.3308, 0.0031], ["Ga", 0.3374, 0.6639, 0.0007], ["Ga", 0.3407, 0.1652, 0.9982], ["Ga", 0.5043, 0.4956, 0.9999], ["Ga", 0.6718, 0.8348, 0.9996], ["Ga", 0.5014, 0.9961, 0.9987], ["Ga", 0.671, 0.3331, 0.0009], ["Ga", 0.8363, 0.6685, 0.9993], ["Ga", 0.839, 0.1686, 0.0008], ["N", 0.1708, 0.6654, 0.0137], ["N", 0.3379, 0.9995, 0.0135], ["N", 0.1733, 0.164, 0.013], ["N", 0.3383, 0.4982, 0.0141], ["N", 0.5025, 0.8324, 0.0136], ["N", 0.5033, 0.3299, 0.0138], ["N", 0.6685, 0.6654, 0.0128], ["N", 0.8381, 0.0013, 0.0134], ["N", 0.6676, 0.163, 0.0128], ["N", 0.8362, 0.5016, 0.0138], ["N", 0.003, 0.8364, 0.013], ["N", 0.0033, 0.3363, 0.0149], ["Ga", 0.1673, 0.6661, 0.0554], ["Ga", 0.3347, 0.0007, 0.055], ["Ga", 0.1675, 0.165, 0.0548], ["Ga", 0.3345, 0.5002, 0.0555], ["Ga", 0.5006, 0.8337, 0.0549], ["Ga", 0.4998, 0.3325, 0.0552], ["Ga", 0.6669, 0.6665, 0.0547], ["Ga", 0.8344, 0.0, 0.0548], ["Ga", 0.6664, 0.1656, 0.0548], ["Ga", 0.8337, 0.5006, 0.0552], ["Ga", 0.0, 0.8343, 0.0547], ["Ga", 0.0001, 0.334, 0.0559], ["N", 0.0, 0.5, 0.0688], ["N", 0.1667, 0.8333, 0.0688], ["N", 0.0, 0.0, 0.0688], ["N", 0.1667, 0.3333, 0.0688], ["N", 0.3333, 0.6667, 0.0688], ["N", 0.3333, 0.1667, 0.0688], ["N", 0.5, 0.5, 0.0688], ["N", 0.6667, 0.8333, 0.0688], ["N", 0.5, 0.0, 0.0688], ["N", 0.6667, 0.3333, 0.0688], ["N", 0.8333, 0.6667, 0.0688], ["N", 0.8333, 0.1667, 0.0688], ["Ga", 0.0, 0.5, 0.1104], ["Ga", 0.1667, 0.8333, 0.1104], ["Ga", 0.0, 0.0, 0.1104], ["Ga", 0.1667, 0.3333, 0.1104], ["Ga", 0.3333, 0.6667, 0.1104], ["Ga", 0.3333, 0.1667, 0.1104], ["Ga", 0.5, 0.5, 0.1104], ["Ga", 0.6667, 0.8333, 0.1104], ["Ga", 0.5, 0.0, 0.1104], ["Ga", 0.6667, 0.3333, 0.1104], ["Ga", 0.8333, 0.6667, 0.1104], ["Ga", 0.8333, 0.1667, 0.1104], ["N", 0.1667, 0.6667, 0.124], ["N", 0.3333, 1.0, 0.124], ["N", 0.1667, 0.1667, 0.124], ["N", 0.3333, 0.5, 0.124], ["N", 0.5, 0.8333, 0.124], ["N", 0.5, 0.3333, 0.124], ["N", 0.6667, 0.6667, 0.124], ["N", 0.8333, 1.0, 0.124], ["N", 0.6667, 0.1667, 0.124], ["N", 0.8333, 0.5, 0.124], ["N", 0.0, 0.8333, 0.124], ["N", 1.0, 0.3333, 0.124], ["Ga", 0.1667, 0.6667, 0.1656], ["Ga", 0.3333, 1.0, 0.1656], ["Ga", 0.1667, 0.1667, 0.1656], ["Ga", 0.3333, 0.5, 0.1656], ["Ga", 0.5, 0.8333, 0.1656], ["Ga", 0.5, 0.3333, 0.1656], ["Ga", 0.6667, 0.6667, 0.1656], ["Ga", 0.8333, 1.0, 0.1656], ["Ga", 0.6667, 0.1667, 0.1656], ["Ga", 0.8333, 0.5, 0.1656], ["Ga", 0.0, 0.8333, 0.1656], ["Ga", 1.0, 0.3333, 0.1656], ["N", 0.0, 0.5, 0.1793], ["N", 0.1667, 0.8333, 0.1793], ["N", 0.0, 0.0, 0.1793], ["N", 0.1667, 0.3333, 0.1793], ["N", 0.3333, 0.6667, 0.1793], ["N", 0.3333, 0.1667, 0.1793], ["N", 0.5, 0.5, 0.1793], ["N", 0.6667, 0.8333, 0.1793], ["N", 0.5, 0.0, 0.1793], ["N", 0.6667, 0.3333, 0.1793], ["N", 0.8333, 0.6667, 0.1793], ["N", 0.8333, 0.1667, 0.1793], ["Ga", 0.0, 0.5, 0.2209], ["Ga", 0.1667, 0.8333, 0.2209], ["Ga", 0.0, 0.0, 0.2209], ["Ga", 0.1667, 0.3333, 0.2209], ["Ga", 0.3333, 0.6667, 0.2209], ["Ga", 0.3333, 0.1667, 0.2209], ["Ga", 0.5, 0.5, 0.2209], ["Ga", 0.6667, 0.8333, 0.2209], ["Ga", 0.5, 0.0, 0.2209], ["Ga", 0.6667, 0.3333, 0.2209], ["Ga", 0.8333, 0.6667, 0.2209], ["Ga", 0.8333, 0.1667, 0.2209], ["N", 0.1667, 0.6667, 0.2345], ["N", 0.3333, 1.0, 0.2345], ["N", 0.1667, 0.1667, 0.2345], ["N", 0.3333, 0.5, 0.2345], ["N", 0.5, 0.8333, 0.2345], ["N", 0.5, 0.3333, 0.2345], ["N", 0.6667, 0.6667, 0.2345], ["N", 0.8333, 1.0, 0.2345], ["N", 0.6667, 0.1667, 0.2345], ["N", 0.8333, 0.5, 0.2345], ["N", 0.0, 0.8333, 0.2345], ["N", 1.0, 0.3333, 0.2345], ["H", 0.3333, 1.0, 0.2562], ["H", 0.1667, 0.1667, 0.2562], ["H", 0.3333, 0.5, 0.2562], ["H", 0.5, 0.8333, 0.2562], ["H", 0.6667, 0.6667, 0.2562], ["H", 0.6667, 0.1667, 0.2562], ["H", 0.8333, 0.5, 0.2562], ["H", 0.0, 0.8333, 0.2562], ["H", 1.0, 0.3333, 0.2562], ["O", 0.97, 0.4916, 0.6377], ["O", 0.2046, 0.5014, 0.741], ["O", 0.484, 0.4763, 0.8035], ["O", 0.5192, 0.0877, 0.7429], ["O", 0.9329, 0.9934, 0.8433], ["Hf", 0.6831, 0.2517, 0.7237], ["O", 0.6443, 0.0793, 0.6959], ["O", 0.4848, 0.0367, 0.6367], ["O", 0.4267, 0.1283, 0.9045], ["O", 0.6877, 0.3085, 0.9085], ["O", 0.6846, 0.5722, 0.6857], ["Er", 0.3226, 0.0632, 0.7807], ["O", 0.0094, 0.9926, 0.633], ["O", 0.6199, 0.8678, 0.8983], ["Hf", 0.8581, 0.5172, 0.7664], ["O", 0.5509, 0.7262, 0.8496], ["Hf", 0.4518, 0.9385, 0.7118], ["Hf", 0.9626, 0.3119, 0.6567], ["Hf", 0.8417, 0.3472, 0.9364], ["O", 0.1631, 0.3334, 0.9638], ["Hf", 0.4613, 0.1703, 0.6599], ["O", 0.0119, 0.811, 0.843], ["O", 0.3017, 0.5688, 0.7946], ["O", 0.3557, 0.648, 0.9613], ["O", 0.8031, 0.8554, 0.6763], ["O", 0.4852, 0.4539, 0.9609], ["O", 0.3616, 0.3243, 0.9161], ["O", 0.3913, 0.7836, 0.7437], ["Hf", 0.0463, 0.9436, 0.8784], ["Hf", 0.8174, 0.7746, 0.8337], ["O", 0.3356, 0.2587, 0.6876], ["O", 0.1802, 0.9456, 0.7435], ["Hf", 0.2427, 0.293, 0.8818], ["Hf", 0.2175, 0.1151, 0.7174], ["O", 0.4772, 0.9637, 0.9585], ["O", 0.0073, 0.0369, 0.959], ["Hf", 0.3243, 0.9743, 0.934], ["O", 0.7469, 0.8241, 0.8002], ["O", 0.1942, 0.3424, 0.8417], ["Er", 0.0185, 0.3305, 0.7212], ["O", 0.8493, 0.6941, 0.7457], ["O", 0.3413, 0.2102, 0.6339], ["O", 0.361, 0.0337, 0.6925], ["Hf", 0.3756, 0.5476, 0.8334], ["Hf", 0.3619, 0.6284, 0.7148], ["O", 0.8571, 0.6862, 0.9604], ["O", 0.3117, 0.9038, 0.8558], ["O", 0.0326, 0.1043, 0.8965], ["O", 0.4989, 0.5323, 0.6341], ["O", 0.3676, 0.8413, 0.9104], ["Hf", 0.4403, 0.1125, 0.8599], ["Hf", 0.0517, 0.1732, 0.8204], ["Er", 0.7966, 0.0616, 0.8762], ["Hf", 0.9712, 0.844, 0.6587], ["O", 0.1408, 0.457, 0.681], ["Hf", 0.6105, 0.4011, 0.8194], ["O", 0.8173, 0.6625, 0.6371], ["O", 0.4501, 0.1886, 0.8177], ["O", 0.3752, 0.1507, 0.9589], ["Er", 0.5121, 0.4206, 0.7152], ["O", 0.2362, 0.1142, 0.8649], ["O", 0.053, 0.6342, 0.7443], ["Er", 0.3008, 0.3793, 0.6552], ["O", 0.9201, 0.1597, 0.6853], ["O", 0.8582, 0.3372, 0.7469], ["Er", 0.1349, 0.7127, 0.8349], ["O", 0.6985, 0.5732, 0.8509], ["O", 0.8901, 0.2054, 0.8404], ["O", 0.1778, 0.8284, 0.962], ["Er", 0.2656, 0.3605, 0.7698], ["Hf", 0.3296, 0.4678, 0.94], ["Hf", 0.0055, 0.6926, 0.9394], ["O", 0.8567, 0.3677, 0.688], ["O", 0.8192, 0.8041, 0.8799], ["Hf", 0.7828, 0.4826, 0.6664], ["O", 0.6808, 0.3345, 0.9613], ["Hf", 0.4421, 0.8309, 0.8717], ["O", 0.8034, 0.1446, 0.6359], ["O", 0.8706, 0.2114, 0.9624], ["O", 0.6039, 0.3099, 0.6898], ["Hf", 0.7358, 0.9958, 0.6698], ["O", 0.5774, 0.0325, 0.8615], ["O", 0.2879, 0.6467, 0.6353], ["O", 0.6209, 0.3131, 0.8565], ["O", 0.8709, 0.2132, 0.9103], ["O", 0.6736, 0.4157, 0.7435], ["O", 0.5506, 0.812, 0.692], ["O", 0.4511, 0.6281, 0.9129], ["O", 0.6526, 0.3423, 0.6367], ["Hf", 0.0136, 0.1883, 0.9365], ["O", 0.9273, 0.5364, 0.9101], ["Hf", 0.2217, 0.6663, 0.7714], ["O", 0.0313, 0.5546, 0.7958], ["Hf", 0.6086, 0.6819, 0.6648], ["O", 0.7725, 0.5888, 0.798], ["O", 0.1251, 0.2175, 0.7322], ["Hf", 0.529, 0.3184, 0.9318], ["O", 0.1108, 0.3111, 0.6314], ["O", 0.9791, 0.6695, 0.6838], ["O", 0.0321, 0.2976, 0.7924], ["O", 0.2862, 0.651, 0.8515], ["O", 0.1304, 0.8043, 0.6376], ["Er", 0.6559, 0.6604, 0.7718], ["Hf", 0.7716, 0.4707, 0.8802], ["O", 0.2785, 0.7454, 0.6945], ["Hf", 0.5115, 0.8134, 0.9377], ["O", 0.9943, 0.5173, 0.9606], ["Hf", 0.6062, 0.6519, 0.8862], ["O", 0.7474, 0.3499, 0.7987], ["O", 0.9262, 0.4963, 0.8496], ["O", 0.1632, 0.3709, 0.9109], ["O", 0.6671, 0.8467, 0.9611], ["O", 0.2497, 0.8304, 0.7941], ["O", 0.4716, 0.5624, 0.742], ["O", 0.6465, 0.5143, 0.907], ["O", 0.1819, 0.1519, 0.7942], ["O", 0.3672, 0.2411, 0.7472], ["Hf", 0.9147, 0.3663, 0.818], ["O", 0.0645, 0.9407, 0.6956], ["Hf", 0.0226, 0.7759, 0.7237], ["Hf", 0.1556, 0.658, 0.6609], ["O", 0.4301, 0.5394, 0.6865], ["O", 0.6443, 0.844, 0.6362], ["O", 0.4269, 0.4643, 0.8673], ["O", 0.1113, 0.8682, 0.9108]]}, "structure_after_r2scan": {"lattice_angstrom": [[9.567, 5.524, 0.0], [-9.567, 5.524, 0.0], [0.0, 0.0, 47.037]], "sites_fractional": [["Ga", 0.9935, 0.5015, 0.5966], ["Ga", 0.1604, 0.8334, 0.5976], ["Ga", 0.9977, 0.002, 0.5955], ["Ga", 0.1563, 0.3316, 0.5936], ["Ga", 0.3275, 0.6664, 0.5971], ["Ga", 0.3297, 0.1712, 0.5959], ["Ga", 0.4995, 0.505, 0.5956], ["Ga", 0.6619, 0.8368, 0.5971], ["Ga", 0.4937, 0.0028, 0.5988], ["Ga", 0.6616, 0.3344, 0.5975], ["Ga", 0.8277, 0.6677, 0.5974], ["Ga", 0.8234, 0.1623, 0.5964], ["N", 0.1603, 0.6668, 0.5832], ["N", 0.3265, 0.0005, 0.5839], ["N", 0.1631, 0.1682, 0.5818], ["N", 0.3282, 0.5001, 0.5829], ["N", 0.494, 0.8358, 0.584], ["N", 0.4988, 0.3374, 0.5825], ["N", 0.6651, 0.672, 0.5829], ["N", 0.8294, 0.0008, 0.5828], ["N", 0.6604, 0.1674, 0.5834], ["N", 0.828, 0.5013, 0.5837], ["N", 0.995, 0.8319, 0.583], ["N", 0.9887, 0.3331, 0.5827], ["Ga", 0.1659, 0.6669, 0.5416], ["Ga", 0.3325, 0.9996, 0.542], ["Ga", 0.1666, 0.1665, 0.5408], ["Ga", 0.3332, 0.5006, 0.5413], ["Ga", 0.4992, 0.8341, 0.5421], ["Ga", 0.5004, 0.334, 0.5413], ["Ga", 0.6672, 0.6679, 0.5415], ["Ga", 0.8327, 0.9999, 0.5414], ["Ga", 0.6654, 0.1667, 0.5418], ["Ga", 0.8324, 0.5002, 0.5418], ["Ga", 0.9995, 0.8326, 0.5416], ["Ga", 0.9977, 0.3333, 0.5411], ["N", 0.0, 0.5, 0.5277], ["N", 0.1667, 0.8333, 0.5277], ["N", 0.0, 0.0, 0.5277], ["N", 0.1667, 0.3333, 0.5277], ["N", 0.3333, 0.6667, 0.5277], ["N", 0.3333, 0.1667, 0.5277], ["N", 0.5, 0.5, 0.5277], ["N", 0.6667, 0.8333, 0.5277], ["N", 0.5, 0.0, 0.5277], ["N", 0.6667, 0.3333, 0.5277], ["N", 0.8333, 0.6667, 0.5277], ["N", 0.8333, 0.1667, 0.5277], ["Ga", 0.0, 0.5, 0.4861], ["Ga", 0.1667, 0.8333, 0.4861], ["Ga", 0.0, 0.0, 0.4861], ["Ga", 0.1667, 0.3333, 0.4861], ["Ga", 0.3333, 0.6667, 0.4861], ["Ga", 0.3333, 0.1667, 0.4861], ["Ga", 0.5, 0.5, 0.4861], ["Ga", 0.6667, 0.8333, 0.4861], ["Ga", 0.5, 0.0, 0.4861], ["Ga", 0.6667, 0.3333, 0.4861], ["Ga", 0.8333, 0.6667, 0.4861], ["Ga", 0.8333, 0.1667, 0.4861], ["N", 0.1667, 0.6667, 0.4725], ["N", 0.3333, 1.0, 0.4725], ["N", 0.1667, 0.1667, 0.4725], ["N", 0.3333, 0.5, 0.4725], ["N", 0.5, 0.8333, 0.4725], ["N", 0.5, 0.3333, 0.4725], ["N", 0.6667, 0.6667, 0.4725], ["N", 0.8333, 1.0, 0.4725], ["N", 0.6667, 0.1667, 0.4725], ["N", 0.8333, 0.5, 0.4725], ["N", 0.0, 0.8333, 0.4725], ["N", 1.0, 0.3333, 0.4725], ["Ga", 0.1667, 0.6667, 0.4309], ["Ga", 0.3333, 1.0, 0.4309], ["Ga", 0.1667, 0.1667, 0.4309], ["Ga", 0.3333, 0.5, 0.4309], ["Ga", 0.5, 0.8333, 0.4309], ["Ga", 0.5, 0.3333, 0.4309], ["Ga", 0.6667, 0.6667, 0.4309], ["Ga", 0.8333, 1.0, 0.4309], ["Ga", 0.6667, 0.1667, 0.4309], ["Ga", 0.8333, 0.5, 0.4309], ["Ga", 0.0, 0.8333, 0.4309], ["Ga", 1.0, 0.3333, 0.4309], ["N", 0.0, 0.5, 0.4172], ["N", 0.1667, 0.8333, 0.4172], ["N", 0.0, 0.0, 0.4172], ["N", 0.1667, 0.3333, 0.4172], ["N", 0.3333, 0.6667, 0.4172], ["N", 0.3333, 0.1667, 0.4172], ["N", 0.5, 0.5, 0.4172], ["N", 0.6667, 0.8333, 0.4172], ["N", 0.5, 0.0, 0.4172], ["N", 0.6667, 0.3333, 0.4172], ["N", 0.8333, 0.6667, 0.4172], ["N", 0.8333, 0.1667, 0.4172], ["Ga", 0.0, 0.5, 0.3756], ["Ga", 0.1667, 0.8333, 0.3756], ["Ga", 0.0, 0.0, 0.3756], ["Ga", 0.1667, 0.3333, 0.3756], ["Ga", 0.3333, 0.6667, 0.3756], ["Ga", 0.3333, 0.1667, 0.3756], ["Ga", 0.5, 0.5, 0.3756], ["Ga", 0.6667, 0.8333, 0.3756], ["Ga", 0.5, 0.0, 0.3756], ["Ga", 0.6667, 0.3333, 0.3756], ["Ga", 0.8333, 0.6667, 0.3756], ["Ga", 0.8333, 0.1667, 0.3756], ["N", 0.1667, 0.6667, 0.362], ["N", 0.3333, 1.0, 0.362], ["N", 0.1667, 0.1667, 0.362], ["N", 0.3333, 0.5, 0.362], ["N", 0.5, 0.8333, 0.362], ["N", 0.5, 0.3333, 0.362], ["N", 0.6667, 0.6667, 0.362], ["N", 0.8333, 1.0, 0.362], ["N", 0.6667, 0.1667, 0.362], ["N", 0.8333, 0.5, 0.362], ["N", 0.0, 0.8333, 0.362], ["N", 1.0, 0.3333, 0.362], ["H", 0.3333, 1.0, 0.3403], ["H", 0.1667, 0.1667, 0.3403], ["H", 0.3333, 0.5, 0.3403], ["H", 0.5, 0.8333, 0.3403], ["H", 0.6667, 0.6667, 0.3403], ["H", 0.6667, 0.1667, 0.3403], ["H", 0.8333, 0.5, 0.3403], ["H", 0.0, 0.8333, 0.3403], ["H", 1.0, 0.3333, 0.3403], ["Ga", 0.005, 0.5002, 0.0002], ["Ga", 0.1724, 0.8323, 0.0015], ["Ga", 0.0055, 0.0019, 0.9974], ["Ga", 0.1699, 0.3299, 0.0026], ["Ga", 0.3399, 0.6628, 0.0002], ["Ga", 0.3431, 0.164, 0.9976], ["Ga", 0.5057, 0.494, 0.9996], ["Ga", 0.6737, 0.8345, 0.9997], ["Ga", 0.5026, 0.9943, 0.9984], ["Ga", 0.6733, 0.3323, 0.0004], ["Ga", 0.8383, 0.6678, 0.9992], ["Ga", 0.841, 0.1679, 0.0005], ["N", 0.1731, 0.6647, 0.0135], ["N", 0.3396, 0.9986, 0.0133], ["N", 0.1758, 0.1637, 0.0128], ["N", 0.3399, 0.497, 0.014], ["N", 0.504, 0.8313, 0.0136], ["N", 0.5055, 0.3287, 0.0136], ["N", 0.6702, 0.6644, 0.0126], ["N", 0.8404, 0.0013, 0.0134], ["N", 0.6694, 0.162, 0.0125], ["N", 0.838, 0.5008, 0.0136], ["N", 0.0051, 0.8356, 0.0129], ["N", 0.0053, 0.3356, 0.0147], ["Ga", 0.1676, 0.6661, 0.0551], ["Ga", 0.3348, 0.0007, 0.0548], ["Ga", 0.1679, 0.1651, 0.0545], ["Ga", 0.3346, 0.5, 0.0553], ["Ga", 0.5006, 0.8335, 0.0549], ["Ga", 0.5001, 0.3323, 0.0549], ["Ga", 0.667, 0.6663, 0.0546], ["Ga", 0.8346, 0.0002, 0.0548], ["Ga", 0.6665, 0.1655, 0.0546], ["Ga", 0.8338, 0.5005, 0.055], ["Ga", 0.0003, 0.8343, 0.0546], ["Ga", 0.0004, 0.334, 0.0557], ["N", 0.0, 0.5, 0.0688], ["N", 0.1667, 0.8333, 0.0688], ["N", 0.0, 0.0, 0.0688], ["N", 0.1667, 0.3333, 0.0688], ["N", 0.3333, 0.6667, 0.0688], ["N", 0.3333, 0.1667, 0.0688], ["N", 0.5, 0.5, 0.0688], ["N", 0.6667, 0.8333, 0.0688], ["N", 0.5, 0.0, 0.0688], ["N", 0.6667, 0.3333, 0.0688], ["N", 0.8333, 0.6667, 0.0688], ["N", 0.8333, 0.1667, 0.0688], ["Ga", 0.0, 0.5, 0.1104], ["Ga", 0.1667, 0.8333, 0.1104], ["Ga", 0.0, 0.0, 0.1104], ["Ga", 0.1667, 0.3333, 0.1104], ["Ga", 0.3333, 0.6667, 0.1104], ["Ga", 0.3333, 0.1667, 0.1104], ["Ga", 0.5, 0.5, 0.1104], ["Ga", 0.6667, 0.8333, 0.1104], ["Ga", 0.5, 0.0, 0.1104], ["Ga", 0.6667, 0.3333, 0.1104], ["Ga", 0.8333, 0.6667, 0.1104], ["Ga", 0.8333, 0.1667, 0.1104], ["N", 0.1667, 0.6667, 0.124], ["N", 0.3333, 1.0, 0.124], ["N", 0.1667, 0.1667, 0.124], ["N", 0.3333, 0.5, 0.124], ["N", 0.5, 0.8333, 0.124], ["N", 0.5, 0.3333, 0.124], ["N", 0.6667, 0.6667, 0.124], ["N", 0.8333, 1.0, 0.124], ["N", 0.6667, 0.1667, 0.124], ["N", 0.8333, 0.5, 0.124], ["N", 0.0, 0.8333, 0.124], ["N", 1.0, 0.3333, 0.124], ["Ga", 0.1667, 0.6667, 0.1656], ["Ga", 0.3333, 1.0, 0.1656], ["Ga", 0.1667, 0.1667, 0.1656], ["Ga", 0.3333, 0.5, 0.1656], ["Ga", 0.5, 0.8333, 0.1656], ["Ga", 0.5, 0.3333, 0.1656], ["Ga", 0.6667, 0.6667, 0.1656], ["Ga", 0.8333, 1.0, 0.1656], ["Ga", 0.6667, 0.1667, 0.1656], ["Ga", 0.8333, 0.5, 0.1656], ["Ga", 0.0, 0.8333, 0.1656], ["Ga", 1.0, 0.3333, 0.1656], ["N", 0.0, 0.5, 0.1793], ["N", 0.1667, 0.8333, 0.1793], ["N", 0.0, 0.0, 0.1793], ["N", 0.1667, 0.3333, 0.1793], ["N", 0.3333, 0.6667, 0.1793], ["N", 0.3333, 0.1667, 0.1793], ["N", 0.5, 0.5, 0.1793], ["N", 0.6667, 0.8333, 0.1793], ["N", 0.5, 0.0, 0.1793], ["N", 0.6667, 0.3333, 0.1793], ["N", 0.8333, 0.6667, 0.1793], ["N", 0.8333, 0.1667, 0.1793], ["Ga", 0.0, 0.5, 0.2209], ["Ga", 0.1667, 0.8333, 0.2209], ["Ga", 0.0, 0.0, 0.2209], ["Ga", 0.1667, 0.3333, 0.2209], ["Ga", 0.3333, 0.6667, 0.2209], ["Ga", 0.3333, 0.1667, 0.2209], ["Ga", 0.5, 0.5, 0.2209], ["Ga", 0.6667, 0.8333, 0.2209], ["Ga", 0.5, 0.0, 0.2209], ["Ga", 0.6667, 0.3333, 0.2209], ["Ga", 0.8333, 0.6667, 0.2209], ["Ga", 0.8333, 0.1667, 0.2209], ["N", 0.1667, 0.6667, 0.2345], ["N", 0.3333, 1.0, 0.2345], ["N", 0.1667, 0.1667, 0.2345], ["N", 0.3333, 0.5, 0.2345], ["N", 0.5, 0.8333, 0.2345], ["N", 0.5, 0.3333, 0.2345], ["N", 0.6667, 0.6667, 0.2345], ["N", 0.8333, 1.0, 0.2345], ["N", 0.6667, 0.1667, 0.2345], ["N", 0.8333, 0.5, 0.2345], ["N", 0.0, 0.8333, 0.2345], ["N", 1.0, 0.3333, 0.2345], ["H", 0.3333, 1.0, 0.2562], ["H", 0.1667, 0.1667, 0.2562], ["H", 0.3333, 0.5, 0.2562], ["H", 0.5, 0.8333, 0.2562], ["H", 0.6667, 0.6667, 0.2562], ["H", 0.6667, 0.1667, 0.2562], ["H", 0.8333, 0.5, 0.2562], ["H", 0.0, 0.8333, 0.2562], ["H", 1.0, 0.3333, 0.2562], ["O", 0.9786, 0.4932, 0.6382], ["O", 0.2039, 0.4919, 0.7418], ["O", 0.4916, 0.4713, 0.8027], ["O", 0.5248, 0.0791, 0.7434], ["O", 0.9427, 0.9874, 0.8415], ["Hf", 0.6865, 0.2457, 0.7246], ["O", 0.6553, 0.0775, 0.6968], ["O", 0.4923, 0.0359, 0.637], ["O", 0.4343, 0.1247, 0.9041], ["O", 0.6941, 0.3055, 0.9079], ["O", 0.6894, 0.5691, 0.6863], ["Er", 0.3319, 0.0621, 0.78], ["O", 0.0069, 0.9936, 0.6338], ["O", 0.6283, 0.8649, 0.898], ["Hf", 0.8662, 0.5131, 0.7662], ["O", 0.5543, 0.7219, 0.8494], ["Hf", 0.46, 0.9305, 0.7115], ["Hf", 0.9749, 0.3147, 0.6578], ["Hf", 0.8466, 0.3441, 0.9357], ["O", 0.1675, 0.3304, 0.9634], ["Hf", 0.4694, 0.1697, 0.6602], ["O", 0.0197, 0.8023, 0.8429], ["O", 0.3089, 0.5641, 0.7942], ["O", 0.3624, 0.6447, 0.9611], ["O", 0.8073, 0.8536, 0.6779], ["O", 0.4871, 0.4491, 0.9609], ["O", 0.3673, 0.321, 0.9155], ["O", 0.3934, 0.7721, 0.7425], ["Hf", 0.053, 0.939, 0.8773], ["Hf", 0.8255, 0.7681, 0.8322], ["O", 0.3474, 0.257, 0.6879], ["O", 0.1853, 0.9435, 0.7441], ["Hf", 0.249, 0.2888, 0.8811], ["Hf", 0.2273, 0.1127, 0.7176], ["O", 0.4792, 0.9582, 0.9586], ["O", 0.0114, 0.0346, 0.9591], ["Hf", 0.3283, 0.9698, 0.9332], ["O", 0.7444, 0.8093, 0.7994], ["O", 0.2016, 0.3383, 0.841], ["Er", 0.0234, 0.322, 0.7222], ["O", 0.8563, 0.6909, 0.746], ["O", 0.3466, 0.2084, 0.6344], ["O", 0.3719, 0.0317, 0.6928], ["Hf", 0.3811, 0.5434, 0.833], ["Hf", 0.3497, 0.6118, 0.7132], ["O", 0.8627, 0.6829, 0.9604], ["O", 0.3195, 0.8988, 0.855], ["O", 0.0348, 0.0972, 0.8958], ["O", 0.5006, 0.5301, 0.6345], ["O", 0.3754, 0.8388, 0.9099], ["Hf", 0.4484, 0.1074, 0.8593], ["Hf", 0.0616, 0.17, 0.8191], ["Er", 0.8052, 0.0562, 0.8755], ["Hf", 0.9744, 0.8453, 0.6592], ["O", 0.1561, 0.4556, 0.6837], ["Hf", 0.6163, 0.3941, 0.8188], ["O", 0.8204, 0.6633, 0.6377], ["O", 0.4576, 0.1823, 0.8171], ["O", 0.3798, 0.1465, 0.9586], ["Er", 0.519, 0.4172, 0.7152], ["O", 0.244, 0.1103, 0.8649], ["O", 0.0603, 0.633, 0.7444], ["Er", 0.3107, 0.3755, 0.6559], ["O", 0.9301, 0.16, 0.6858], ["O", 0.8636, 0.3322, 0.747], ["Er", 0.1448, 0.7098, 0.8339], ["O", 0.7051, 0.5686, 0.8503], ["O", 0.9, 0.2011, 0.8405], ["O", 0.1815, 0.8253, 0.9619], ["Er", 0.2785, 0.3605, 0.7688], ["Hf", 0.3341, 0.4642, 0.9393], ["Hf", 0.0099, 0.6896, 0.939], ["O", 0.8695, 0.3713, 0.6885], ["O", 0.8262, 0.8004, 0.8787], ["Hf", 0.7898, 0.4813, 0.6672], ["O", 0.686, 0.3322, 0.9608], ["Hf", 0.4496, 0.8267, 0.871], ["O", 0.8156, 0.1511, 0.6365], ["O", 0.8756, 0.2093, 0.9621], ["O", 0.6127, 0.3075, 0.6905], ["Hf", 0.7455, 0.9965, 0.6697], ["O", 0.5867, 0.0296, 0.8616], ["O", 0.294, 0.6544, 0.6354], ["O", 0.626, 0.3089, 0.8562], ["O", 0.8724, 0.2045, 0.9099], ["O", 0.6782, 0.412, 0.744], ["O", 0.5528, 0.8096, 0.6906], ["O", 0.4602, 0.6252, 0.9129], ["O", 0.6586, 0.3426, 0.6372], ["Hf", 0.0174, 0.1835, 0.9358], ["O", 0.9318, 0.5335, 0.9097], ["Hf", 0.2296, 0.6622, 0.7712], ["O", 0.0398, 0.5511, 0.7958], ["Hf", 0.614, 0.6807, 0.6652], ["O", 0.7786, 0.5825, 0.7975], ["O", 0.1365, 0.2162, 0.7324], ["Hf", 0.5348, 0.3149, 0.9307], ["O", 0.1252, 0.3201, 0.6324], ["O", 0.983, 0.6694, 0.6838], ["O", 0.0397, 0.293, 0.7916], ["O", 0.2906, 0.6454, 0.8513], ["O", 0.1349, 0.8095, 0.6376], ["Er", 0.658, 0.647, 0.7712], ["Hf", 0.7784, 0.4672, 0.8794], ["O", 0.2792, 0.7427, 0.6945], ["Hf", 0.518, 0.8109, 0.9371], ["O", 0.9979, 0.515, 0.9605], ["Hf", 0.6133, 0.6489, 0.8854], ["O", 0.7558, 0.3448, 0.7989], ["O", 0.9347, 0.4917, 0.8494], ["O", 0.1683, 0.3651, 0.9103], ["O", 0.671, 0.8456, 0.9614], ["O", 0.2579, 0.8267, 0.7939], ["O", 0.4675, 0.5474, 0.7422], ["O", 0.6532, 0.5113, 0.9065], ["O", 0.1967, 0.1531, 0.7936], ["O", 0.3777, 0.2372, 0.747], ["Hf", 0.9234, 0.3615, 0.8179], ["O", 0.0725, 0.9402, 0.6958], ["Hf", 0.0293, 0.7739, 0.7241], ["Hf", 0.1603, 0.6652, 0.6601], ["O", 0.4377, 0.5344, 0.6869], ["O", 0.6557, 0.8448, 0.6363], ["O", 0.433, 0.4607, 0.867], ["O", 0.1174, 0.8654, 0.9103]]}, "definitions": "The barrier for holes is the channel's valence edge less the insulator's, and that for electrons is the insulator's conduction edge less the channel's. By our own rule, the glass's valence edge passes over one filled level for every 20 anions, which in oxides usually puts it 0.2 to 0.7 eV under the highest, and with nitrogen can put it further. Its conduction edge passes over up to as many empty levels that are spread over fewer than ten atoms.", "run_times": ["r²SCAN and HSE06 on the channel's crystal in our DFT code (4 atoms): 11 s on 16 vCPUs (Intel Xeon).", "melt, quench and vibrations of the glass with PET-MAD, 6 runs (87 atoms): 873 to 2,507 s each on 4 vCPUs (AMD EPYC, Intel Xeon).", "r²SCAN relaxation of the glass in our DFT code, 6 runs (87 atoms): 126 to 917 s each on 16 vCPUs (AMD EPYC, Intel Xeon).", "levels of the glass in our DFT code, once with HSE06 and twice with dielectric-dependent PBE0, 6 runs (87 atoms): 383 to 683 s each on 16 vCPUs (Intel Xeon).", "melt and quench of the insulator on the channel with PET-MAD, 10 runs (293 atoms): 620 to 1,708 s each on 16 vCPUs (AMD EPYC, Intel Xeon).", "r²SCAN relaxation of the stack in our DFT code, 10 runs (383 atoms): 606 to 1,293 s each on 16 vCPUs (Intel Xeon)."]}